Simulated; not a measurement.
{"title": "Diffusion of Os through ScAl, by Al vacancies", "series": ["Guests in ScAl, on the Al site", "Os in intermetallic compounds, on a host atom's site"], "method": "Plane-wave PAW DFT in our DFT code, in a neutral periodic cell of the ideal crystal, of fixed size, at 0 K, with no zero-point energy or spin–orbit coupling. The learned potential PET-OMat-S 1.0 proposed starting structures, and gives none of the values. r²SCAN relaxed them with quicker settings: a 2×2×2 k-mesh, a smearing of 0.2 eV, coarser grids, larger cores for a host's late metals, and plane waves that fade out around 390 eV. r²SCAN's energies are single points at those structures, on a 5×5×5 mesh (interpolated from a coarser one) with that cutoff at 570 eV and a search for lower electronic and magnetic states, and are extrapolated from a smearing of 0.1 eV to none. PBEsol, RPBE and optB86b-vdW gave single points on the coarse mesh, with spin only where r²SCAN has moments and with those structures stretched to each one's own lattice, and take r²SCAN's correction for the mesh.", "search": "The potential found 11 forms and tried 66 paths between them. r²SCAN then made 11 relaxations, screened the saddles that could matter by single points, and made 4 climbing-image elastic bands, from bent starts. No saddle's vibrations were calculated. The search allows one vacancy, within 6.1 Å of the guest, and at most one host atom on a wrong site, so it leaves out clusters of vacancies. This is diffusion through the perfect lattice, while in a real film grain boundaries are often much faster.", "definitions": "The migration barrier is the highest saddle of the lowest path found on which the guest can travel without end, over the defect's lowest form. The pair has to travel as a whole, so the vacancy must also get round the guest, or leave it and come back. A binding energy is positive where the two attract. The activation energies are the highest saddle over the lone guest on its site, with and without the cost of making the vacancy, and hold at low temperature while few guests are paired. But where a vacancy costs less than the binding energy, most guests on these sites are paired in equilibrium, so the one with equilibrium vacancies counts from the pair, and equals the migration barrier. Clusters aren't allowed for. A guest that prefers another sort of site has to pay that difference too. A removed host atom goes to a reservoir at either of two limits. Each is where the host meets that pure element (hexagonal close-packed Sc; face-centred cubic Al) or, if that comes first, where the other element's vacancies cost nothing. Each method has its own limits, which are named as in r²SCAN. These are outer bounds, which ignore antisites, the host's other compounds and any that the guest would form. A relaxation volume is by how much the defect would swell a free crystal, and directions are on the conventional cell's three axes.", "known_errors": "Against measurements, the main method's activation energies with equilibrium vacancies, taken at a pure element's chemical potential or midway between the two and not at these records' narrower limits, were 51% off on average (2.25 eV, and at worst 101% too high, for Mo in MoSi₂) for 10 cases in TiC, ZrC, NbC, NiAl, MoSi₂, TiSi₂, CoSi₂ and TiN, and 9 were too high. That misses our mark for the values. The other functionals erred alike. The cell's size and the search's limits explain a part. The rest, which wasn't tested, is probably that real samples are off stoichiometry, and diffuse by clusters of defects or along boundaries. So diffusion in a real film may be many decades faster. The barrier wasn't checked apart from the other terms. In tests, a final mesh 1.6 times as dense moved 9 barriers by 0.01 eV on average (0.4% of their size, and 0.03 eV at most), and 21 vacancies' formation energies by 0.03 eV on average (1.4% of their size, and 0.13 eV at most). Cells of twice the size moved 14 barriers by 0.09 eV on average (3.0% of their size, and 0.39 eV at most), and 12 vacancies' formation energies by 0.07 eV on average (2.3% of their size, and 0.29 eV at most). VASP in our DFT code's place moved 7 barriers by 0.01 eV on average (0.3% of their size, and 0.02 eV at most), and 4 vacancies' formation energies by 0.01 eV on average (0.3% of their size, and 0.02 eV at most). The search can miss a lower path or form. Of 53 routes that a test searched again, twice as hard and with other potentials, 4 ended with a saddle or a resting form over 0.1 eV lower, and 2 with one that much higher, by up to 23% of the barrier. Binding energies are less sure in proportion. The denser mesh moved 7 of them by 0.03 eV on average (9% of their size, and 0.06 eV at most), and the larger cells moved 10 by 0.04 eV (10%, and 0.14 eV at most).", "host": {"name": "ScAl", "structure": "CsCl type", "space_group": "Pm-3m (221)", "r²SCAN lattice constants, Å": [3.371, 3.371, 3.371], "r²SCAN bulk modulus, GPa": 81, "supercell": "108 sites, at least 14.3 Å from their images", "formation energy, eV per atom": {"r²SCAN": -0.49, "PBEsol": -0.47, "RPBE": -0.43, "optB86b-vdW": -0.48}, "r²SCAN mean Bader charges, e": {"Sc": 1.28, "Al": -1.28}, "r²SCAN chemical potentials, in eV from the pure elements'": {"Sc-rich": {"Sc": 0.0, "Al": -0.98}, "Al-rich": {"Sc": -0.98, "Al": 0.0}}}, "values": {"migration barrier, eV": {"r²SCAN": 3.02, "PBEsol": 2.88, "RPBE": 2.65, "optB86b-vdW": 2.88}, "vacancy's formation energy, eV": {"against pure Al": {"r²SCAN": 1.44, "PBEsol": 1.51, "RPBE": 1.24, "optB86b-vdW": 1.44}, "Sc-rich": {"r²SCAN": 0.45, "PBEsol": 0.58, "RPBE": 0.38, "optB86b-vdW": 0.49}, "Al-rich": {"r²SCAN": 1.44, "PBEsol": 1.51, "RPBE": 1.24, "optB86b-vdW": 1.44}}, "activation energy with equilibrium vacancies, eV": {"Sc-rich": {"r²SCAN": 3.31, "PBEsol": 3.29, "RPBE": 2.88, "optB86b-vdW": 3.22}, "Al-rich": {"r²SCAN": 4.3, "PBEsol": 4.23, "RPBE": 3.74, "optB86b-vdW": 4.17}}, "binding energy of the lowest pair, eV": {"r²SCAN": 0.16, "PBEsol": 0.16, "RPBE": 0.15, "optB86b-vdW": 0.15}, "activation energy at a fixed concentration of vacancies, eV": {"r²SCAN": 2.86, "PBEsol": 2.71, "RPBE": 2.5, "optB86b-vdW": 2.73}, "r²SCAN binding energy of a pair 5.84 Å apart, partly with the quicker settings, eV": -0.08, "the path's highest hop that moves the guest": {"in which": "an atom of Sc moves 1.89 Å and the guest moves 1.31 Å", "its top over the lowest pair, eV": {"r²SCAN": 3.02, "PBEsol": 2.88, "RPBE": 2.65, "optB86b-vdW": 2.88}}, "directions": "That barrier is for travel in all three dimensions.", "agreement": "r²SCAN, PBEsol, RPBE and optB86b-vdW put the migration barrier from 2.65 to 3.02 eV, a spread of 12% of r²SCAN's value."}, "rates": {"about": "Each is log₁₀ of a rate in s⁻¹, as ν exp(−E/kT) with that functional's energy. ν is 2 THz, the frequency in a sine-shaped well of the limiting hop's r²SCAN height, length and mass. That leaves out the entropy and the number of equivalent hops, which can add two or more decades, and an error of 0.1 eV is 0.75 decades at 400 °C.", "one pair's passages over the highest saddle": {"100 °C": {"r²SCAN": -28.5, "PBEsol": -26.6, "RPBE": -23.6, "optB86b-vdW": -26.6}, "400 °C": {"r²SCAN": -10.3, "PBEsol": -9.2, "RPBE": -7.6, "optB86b-vdW": -9.3}, "800 °C": {"r²SCAN": -1.9, "PBEsol": -1.2, "RPBE": -0.2, "optB86b-vdW": -1.2}}}, "the lowest form, in r²SCAN": {"form": "The guest is on a site of Al, 0.08 Å from its centre. Empty site: Al (3.5 Å from the guest).", "guest's nearest atoms' distances, Å": {"Sc": [2.81, 2.81, 2.81, 2.81, 2.84, 2.84, 2.84, 2.84], "Al": [3.25, 3.34, 3.34, 3.34, 3.34]}, "guest's Bader charge, e": -2.88, "guest's Bader volume, Å³": 33.7, "guest's moment, μB": 0.0, "relaxation volume, Å³": -10.6, "atoms around the guest (x y z from it, Å)": "Sc 1.65 1.57 -1.65; Sc -1.65 1.56 1.65; Sc -1.65 1.56 -1.65; Sc 1.65 1.56 1.65; Sc 1.55 -1.80 -1.55; Sc -1.55 -1.80 1.55; Sc 1.55 -1.80 1.56; Sc -1.56 -1.80 -1.56; Al 0.00 3.25 0.00; Al 3.34 -0.11 0.00; Al -3.34 -0.11 0.00; Al 0.00 -0.11 -3.34; Al 0.00 -0.11 3.34"}, "the highest saddle, in r²SCAN": {"on a hop in which": "an atom of Sc moves 1.89 Å and the guest moves 1.31 Å", "guest's nearest atoms' distances, Å": {"Al": [2.52, 2.56, 2.68, 2.69, 2.74, 2.75], "Sc": [2.73, 2.96, 2.97, 2.99]}, "guest's Bader charge, e": -3.79, "guest's Bader volume, Å³": 35.6, "guest's moment, μB": 0.0, "relaxation volume, Å³": 0.5, "atoms around the guest (x y z from it, Å)": "Al -1.34 1.67 1.32; Al -1.27 -1.84 1.25; Al 2.04 1.28 1.19; Al -1.19 1.27 -2.05; Sc 1.76 -1.12 -1.77; Al 1.96 -1.56 1.10; Al -1.11 -1.56 -1.97; Sc 0.56 2.86 -0.57; Sc 0.34 -0.15 2.95; Sc -2.96 -0.14 -0.35; Sc 0.41 -3.45 -0.43"}, "path": {"about": "Energies here are r²SCAN's with the quicker settings, over form A, which is the lowest with the final ones. These hops can be repeated without end, and each round advances the guest by 2.38 Å along [0 1 1] on average.", "forms": {"A": {"energy, eV": 0.0, "form": "The guest is on a site of Al, 0.08 Å from its centre. Empty site: Al (3.5 Å from the guest)."}, "B": {"energy, eV": 0.21, "form": "The guest is on a site of Al, 0.02 Å from its centre. Empty site: Al (4.8 Å from the guest)."}, "C": {"energy, eV": 2.52, "form": "The guest is on a site of Sc, 0.42 Å from its centre. Empty or shared site: Al (2.5 Å from the guest). An atom of Sc (2.7 Å from the guest) stands on a site of Al."}, "D": {"energy, eV": 2.7, "form": "The guest lies off the sites, 1.05 Å from the nearest. Empty or shared sites: Sc (1.1 Å from the guest), Al (3.6 Å from the guest), Al (3.9 Å from the guest). An atom of Sc lies off the sites, 2.62 Å from the guest."}}, "hops": [{"from": "A", "to": "B", "in which": "an atom of Al moves 3.38 Å", "top, eV": 2.86}, {"from": "B", "to": "A", "in which": "an atom of Al moves 3.38 Å", "top, eV": 2.86}, {"from": "A", "to": "C", "in which": "an atom of Sc moves 2.6 Å and the guest moves 2.55 Å", "top, eV": 2.75}, {"from": "C", "to": "D", "in which": "an atom of Sc moves 1.89 Å and the guest moves 1.31 Å", "top, eV": 2.91}, {"from": "D", "to": "C", "in which": "an atom of Sc moves 1.65 Å, the guest moves 1.45 Å and an atom of Al moves 1.11 Å", "top, eV": 2.91}, {"from": "C", "to": "A", "in which": "an atom of Sc moves 2.6 Å and the guest moves 2.55 Å", "top, eV": 2.75}]}, "run_times": ["r²SCAN relaxation of the perfect supercell, in our DFT code (108 atoms): 83 s on 16 vCPUs (AMD EPYC).", "r²SCAN single points at the full cutoff, on the fine mesh with a search for lower electronic states, and on the coarse mesh, in our DFT code, 7 runs (107 to 108 atoms): 39 to 71 s each on one H100.", "single points in PBEsol, RPBE, optB86b-vdW, in our DFT code, 4 runs (107 to 108 atoms): 10 to 30 s each on one H100.", "relaxations of a reference crystal or molecule in each functional, in our DFT code, 8 runs (1 to 2 atoms): 6 to 34 s each on 8 vCPUs (AMD EPYC, AMD EPYC 9755).", "a search for forms and paths with the learned potential PET-OMat-S 1.0, which only proposes structures (107 atoms): 358 s on 8 vCPUs (Intel Xeon).", "a stretch of the search for the lowest path, which is many r²SCAN relaxations and elastic bands, in our DFT code (107 atoms): 192 s on one H100.", "a search for single sites' forms with the learned potential PET-OMat-S 1.0, which only proposes structures, 2 runs (107 to 108 atoms): 95 to 127 s each on 4 vCPUs (AMD EPYC, Intel Xeon).", "r²SCAN relaxations of one site, in our DFT code, 2 runs (107 to 108 atoms): 117 to 278 s each on 8 vCPUs (AMD EPYC, AMD EPYC 9755)."]}